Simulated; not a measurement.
{"property": "XPS core-level shifts at a defect", "host": "bixbyite In₂O₃", "formula": "In2O3", "space_group": "Ia-3", "defect": "F on a site of O next to a vacancy of O", "symbol": "F_O–v_O(+1)", "charge": 1, "series": ["Core-level shifts of F in bixbyite In₂O₃", "Core-level shifts of the host's atoms around a guest on a site of O next to a vacancy of O in bixbyite In₂O₃"], "method": "Every value is calculated by DFT, and not measured, in the plane-wave PAW program VASP 6.6.1. The cell has 160 sites, on a lattice from r²SCAN in our DFT code, with one mean-value k-point, a cutoff of 410 eV and the PAW files F, In_d and O. The start is the lowest state of this charge in an earlier search of many sites, shapes and spins, in r²SCAN and HSE06. Its relaxation is in the meta-GGA r²SCAN, as a closed shell. That state's bonds, charges and core levels are used to choose at most three atoms, within 5.5 Å of the defect. On that structure, r²SCAN, the screened hybrid HSE06 and the GGA PBEsol give each one's binding energy as the difference of two total energies (ΔSCF), without and with a whole core hole. Its electron leaves the cell, the valence electrons relax, and the atoms and the other core electrons are held. The hole has no spin, and there is no spin–orbit coupling. Such an energy holds a constant of the PAW file, so only its shift is given, from a reference in the same supercell. Our own code aligns each cell with the perfect one by its far atoms' core levels, and takes out the potential of a charged defect's images, as Kumagai and Oba's point charges (Phys. Rev. B 89, 195205) in the crystal's calculated static permittivity. Bader charges are from critic2, with the smooth valence density summed in the whole density's basins, so they can differ from all-electron ones. The warm-ups start from neutral atoms' density, which in a charged cell draws a harmless warning from VASP's mixer (BRMIX).", "definitions": "A positive shift is to a higher binding energy. It's that between two peaks of one sample, with one Fermi level, in the limit of few defects. A defect that moves the Fermi level also moves all the peaks together, which isn't counted. A charged defect's own potential is counted, with no screening by free carriers or by a nearby defect of the other sign. The initial-state part is from the Kohn–Sham core level in the ground state, and the screening part is the rest, which is negative where the electrons screen the hole better than at the reference. The final state is the one that an SCF with a closed shell reached, and there are no satellites, widths or intensities. Few atoms lie beside a dilute defect, so a shift doesn't show that its peak could be seen. A small v is a vacancy.", "lab_check": "This method missed its lab check, whose mark was a mean miss of 25%. On 36 shifts of a host's atom with one or two known bonds changed, r²SCAN's mean miss was 0.63 eV, or 56% of the measured shifts' mean size (59% in HSE06 and 52% in PBEsol). Of the 34 that were measured at 0.3 eV or more, it gave 33 the right sign and 1 almost no shift, but it gave the smaller shift of Si–H in silicon the wrong sign. All are lines of O, C, Si, Ge or As, so no metal's line was checked, and none was measured at a lone defect in a bulk crystal. They are of the same bond at a surface, at an interface or in a film, where its strain, screening and charge differ. Our shift was too large in 13 of the 14 where our defect was charged (mostly O–H), and too small in 15 of the 22 where it was neutral. On 6 shifts between two forms of a guest, mostly in heavily doped or implanted samples, r²SCAN's mean miss was 2.55 eV (89%), with every sign right. Most of that miss is from two shifts in SiO₂ between forms of opposite charge, which it made about 2.5 times too large.", "known_error": "In our tests in r²SCAN, a cell about twice as large moved 35 shifts at 16 charged defects by a mean 0.02 eV (1.5% of their mean size) and at most 0.08, and 12 shifts at 6 neutral ones by a mean 0.04 eV (6%) and at most 0.15, at a deep defect in silicon. A cutoff of 600 eV with harder PAW files for the light elements moved 20 shifts by a mean 0.01 eV (0.7%). Like atoms' core levels in the perfect cells differ by up to 0.04 eV, and mostly by under 0.01, so a shift of under 0.1 eV means little. Searching 61 defects again, with three times the random moves, found a lower state at 7 of their 183 stable charges (4%).", "lines": [{"line": "F 1s", "atom": "F1", "which": "the defect's own F", "neighbours_in_r²SCAN": "4 In at 2.21 to 2.52 Å and 5 O at 2.72 to 2.84 Å", "Bader_charge_in_r²SCAN_e": -0.81, "against": "the line of F_O(+1) in the same crystal", "shift_eV": {"r²SCAN": -0.28, "HSE06": -0.32, "PBEsol": -0.21}, "agreement_between_methods": "The three methods agree on the sign. They span 0.11 eV, or 41% of their mean size.", "parts_in_r²SCAN_eV": {"initial_state": -0.19, "screening": -0.09}, "alignment_and_images_included_in_r²SCAN_eV": -0.01, "reference_sites_in_r²SCAN": [{"neighbours": "4 In at 2.23 to 2.42 Å and 5 O at 2.75 to 2.84 Å", "Bader_charge_e": -0.81}]}, {"line": "In 3d", "atom": "In2", "which": "the In whose bonds the defect changes most, or one of several such, which is on or near a site of its own, 1.9 Å from the nearest part of the defect", "neighbours_in_r²SCAN": "4 O at 2.12 to 2.28 Å and 1 F at 2.52 Å", "Bader_charge_in_r²SCAN_e": 1.35, "against": "the line of In on the same kind of site in the perfect crystal", "note": "With the hole the far atoms feel only part of the charge that they do of a hole in the perfect crystal (63% in r²SCAN and 55% in PBEsol). So some charge may have fallen towards that hole, or another final state may lie close by, and this shift is less sure.", "shift_eV": {"r²SCAN": 0.13, "HSE06": 0.05, "PBEsol": 0.29}, "shift_from_the_mean_line_of_all_its_sites_eV": {"r²SCAN": 0.14, "HSE06": 0.07, "PBEsol": 0.3}, "agreement_between_methods": "The three methods don't settle the sign, as at least one is within 0.1 eV of zero. They span 0.24 eV, or 153% of their mean size.", "parts_in_r²SCAN_eV": {"initial_state": 0.89, "screening": -0.76}, "alignment_and_images_included_in_r²SCAN_eV": 0.28, "reference_sites_in_r²SCAN": [{"share": 0.25, "neighbours": "6 O at 2.18 Å", "Bader_charge_e": 1.94, "shift_from_the_mean_eV": -0.04}, {"is_this_atom's": true, "share": 0.75, "neighbours": "6 O at 2.13 to 2.23 Å", "Bader_charge_e": 1.93, "shift_from_the_mean_eV": 0.01}]}, {"line": "O 1s", "atom": "O10", "which": "of the O at and around the defect, the one with the largest initial-state shift, which is on or near a site of its own, 2.7 Å from the nearest part of the defect", "neighbours_in_r²SCAN": "4 In at 2.13 to 2.27 Å", "Bader_charge_in_r²SCAN_e": -1.26, "against": "the line of O in the perfect crystal", "note": "With the hole the far atoms feel only part of the charge that they do of a hole in the perfect crystal (74% in PBEsol). So some charge may have fallen towards that hole, or another final state may lie close by, and this shift is less sure.", "shift_eV": {"r²SCAN": 0.44, "HSE06": 0.39, "PBEsol": 0.54}, "agreement_between_methods": "The three methods agree on the sign. They span 0.15 eV, or 33% of their mean size.", "parts_in_r²SCAN_eV": {"initial_state": 0.8, "screening": -0.36}, "alignment_and_images_included_in_r²SCAN_eV": 0.28, "reference_sites_in_r²SCAN": [{"neighbours": "4 In at 2.13 to 2.23 Å", "Bader_charge_e": -1.29}]}], "structure_in_r²SCAN": {"shape": "One F lies on a 4-fold site of O, with 4 In at 2.21 to 2.52 Å and 5 O at 2.72 to 2.84 Å. A 4-fold site of O is empty, 3.59 Å from the F.", "largest_force_eV_per_Å": 0.03, "triplet_above_the_closed_shell_at_this_structure_and_k_point_eV": 0.94, "nearest_and_most_shifted_atoms": {"columns": "atom, x, y and z (Å from the defect's middle), Bader charge (e), and initial-state shift (eV; F 1s, In 3d and O 1s) from its own site in the perfect crystal, or for one of the defect's own atoms from its reference", "rows": ["F1 -1.380 1.133 -0.180 -0.81 -0.19", "In2 0.493 0.199 1.224 +1.35 +0.89", "In3 2.796 -2.450 1.187 +1.69 +0.62", "In4 -2.334 0.005 -1.818 +1.94 +0.57", "In5 -2.258 2.671 1.233 +1.95 +0.55", "In6 2.846 0.107 -1.085 +1.78 +0.63", "In7 0.552 -2.547 -1.463 +1.78 +0.64", "In8 -0.026 2.645 -1.418 +1.93 +0.61", "O9 1.788 -1.074 -2.484 -1.27 +0.69", "O10 1.401 1.551 -0.273 -1.26 +0.80", "O11 -0.853 1.566 2.457 -1.28 +0.42", "O12 -0.856 1.248 -2.860 -1.28 +0.58", "O13 1.814 -3.805 -0.200 -1.27 +0.59", "O14 4.082 -1.480 -0.273 -1.27 +0.53", "O15 -0.836 3.879 0.168 -1.28 +0.53", "O16 -3.220 -1.024 -0.211 -1.28 +0.37"]}, "references": {"F_O(+1)": "One F lies on a 4-fold site of O, with 4 In at 2.23 to 2.42 Å and 5 O at 2.75 to 2.84 Å."}, "primitive_cell_Å": ["5.0785 5.0785 5.0785", "5.0785 -5.0785 -5.0785", "-5.0785 5.0785 -5.0785"], "supercell_matrix": [[-1, 1, 0], [-1, -1, -2], [-1, -2, -1]], "nearest_image_Å": 14.4}, "run_times": ["r²SCAN relaxation in VASP, with core levels and a triplet's single point, 2 runs (159 to 160 atoms): 1,466 to 2,793 s each on 16 vCPUs (AMD EPYC, Intel Xeon).", "r²SCAN relaxation of the perfect cell in VASP, with core levels and Bader charges (160 atoms): 545 s on 16 vCPUs (AMD EPYC).", "r²SCAN single point in VASP, and its Bader charges in critic2, 3 runs (159 to 160 atoms): 414 to 965 s each on 16 vCPUs (AMD EPYC).", "r²SCAN single points without a core hole and with each, in VASP, from a semilocal warm-up, 4 runs (159 to 160 atoms): 810 to 4,293 s each on 16 vCPUs (AMD EPYC, Intel Xeon).", "HSE06 single point without a core hole, in VASP, from a semilocal warm-up, 3 runs (159 to 160 atoms): 1,614 to 1,727 s each on 16 vCPUs (AMD EPYC, Intel Xeon).", "HSE06 single point with a core hole, in VASP, from a semilocal warm-up, 7 runs (159 to 160 atoms): 1,408 to 3,376 s each on 16 vCPUs (AMD EPYC, Intel Xeon).", "PBEsol single points without a core hole and with each, in VASP, from a semilocal warm-up, 4 runs (159 to 160 atoms): 446 to 1,257 s each on 16 vCPUs (AMD EPYC, Intel Xeon).", "PBEsol single point without a core hole, in VASP, from a semilocal warm-up (160 atoms): 215 s on 16 vCPUs (AMD EPYC)."]}